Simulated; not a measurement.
{"formula": "SrCr3(P2O7)2", "space_group": "P2_1/c", "property": "effective masses", "method": {"name": "r²SCAN+U without spin–orbit coupling or phonons, as the bare bands' conductivity masses, averaged over each edge's carriers at 300 K", "program": "The DFT code and BoltzTraP2 26.3.1"}, "notes": ["A carrier's mass is the harmonic mean over directions.", "The distance to the next band is the least at one k-point, among the states within 0.1 eV of the edge.", "The moments are held in their order, which a real crystal may have lost at 300 K. Another order, even of nearly the same energy, can halve or double a heavy mass.", "Values are capped at 50 mₑ. A heavier mass is only rough, and the interpolation's noise can make it far too light.", "These masses can depend strongly on the U, and with the same U two codes differed by a quarter in one of our tests. Real carriers in such a crystal may hop as small polarons, which are left out.", "The remaining notes are on the crystal's structure and ground state.", "In our tests on oxides, the gap in r²SCAN with a U missed measured ones by 0.5 eV on average, and was about as often too wide as too narrow.", "r²SCAN+U can choose the wrong magnetic order, or give one to a crystal that really has none."], "caution": "Some of these results are doubtful; see the notes after them.", "values": {"electron_mass_mₑ": 29, "electron_masses_by_direction_mₑ": {"at 5° from c": 13, "at 5° from the normal to the bc plane": "over 50", "along b": "over 50"}, "electron_density_of_states_mass_mₑ": 9.4, "effective_density_of_conduction_states_at_300_K_per_cm3": 7.3e+20, "distance_to_the_next_conduction_band_of_its_spin_eV": 0.0, "hole_mass_mₑ": "over 50", "hole_masses_by_direction_mₑ": {"along c": "over 50", "along b": "over 50", "normal to the bc plane": "over 50"}, "hole_density_of_states_mass_mₑ": 20, "effective_density_of_valence_states_at_300_K_per_cm3": 2.2e+21, "distance_to_the_next_valence_band_of_its_spin_eV": 0.0}, "structure": {"cell": {"a": 7.429, "b": 8.142, "c": 9.683, "beta": 111.21}, "sites": [["Sr", "2a", 0, 0, 0], ["Cr", "2b", 0.5, 0, 0], ["Cr", "4e", 0.3067, 0.1213, 0.4766], ["P", "4e", 0.1097, 0.0286, 0.7035], ["P", "4e", 0.4, 0.7219, 0.1944], ["O", "4e", 0.0931, 0.491, 0.8013], ["O", "4e", 0.1214, 0.1492, 0.588], ["O", "4e", 0.1918, 0.6458, 0.1757], ["O", "4e", 0.231, 0.0822, 0.8622], ["O", "4e", 0.3451, 0.6175, 0.6086], ["O", "4e", 0.4949, 0.6014, 0.1225], ["O", "4e", 0.5037, 0.7391, 0.3598]], "relaxed_in": "r²SCAN+U (U = 1 eV on Cr)", "starting_structure": "a guess, made by putting other elements into a known structure and scaling its cell"}, "ground_state": {"method": "r²SCAN+U", "program": "dft", "energy_above_hull_meV_per_atom": 42, "magnetic_order": "antiferromagnetic"}, "notes_on_the_results": {"notes": ["Electrons: 13.2 mₑ at 5° from c, 53 at 5° from the normal to the bc plane and 130 along b, with a harmonic mean of 29.2. Their density-of-states mass, with all bands and valleys, is 9.42 mₑ. At the edge's own wavevector, the next band of its spin lies 0.10 eV higher. Among the states within 0.1 eV of the edge, that vertical distance falls to zero.", "Holes: 110 mₑ along c, 3300 along b and 3400 normal to the bc plane, with a harmonic mean of 320. Their density-of-states mass, with all bands and valleys, is 19.8 mₑ. At the edge's own wavevector, the next band of its spin lies 0.03 eV lower. Among the states within 0.1 eV of the edge, that vertical distance falls to zero.", "The gap of these bands, 1.93 eV, is well under HSE06's, 3.85, but HSE06 can overstate the gaps of such compounds, so either may be the nearer.", "The magnetic cell is twice as large as the crystal's primitive cell. That folds the bands, so the next band can be the same one, brought from another wavevector.", "A check of the slopes at some points suggests that the interpolation makes the holes about 8% too heavy."], "on_the_method": {"known_error": "We have no test on magnets or on bands as narrow as its electrons' and holes', whose masses depend strongly on the functional and the U, and whose real carriers often hop as small polarons."}}, "run_times": {"this_property": ["r²SCAN+U single point with band energies, 4 runs (88 atoms, 36 k-points, spin-polarised): from 3.1 min (bands at 22 k-points) to 31 min (bands at 320 k-points) on 16 vCPUs, summing to 66 min.", "BoltzTraP2, band interpolation and Boltzmann transport (88 atoms, 24 bands, 50 irreducible k-points): 5 s on 4 vCPUs (AMD EPYC).", "Together these used 18 vCPU-hours."]}}